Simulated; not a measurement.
{"formula": "CsRbCuBr4", "space_group": "P2_1/m", "property": "effective masses", "method": {"name": "r²SCAN+rVV10 without spin–orbit coupling or phonons, as the bare bands' conductivity masses, averaged over each edge's carriers at 300 K", "program": "The DFT code and BoltzTraP2 26.3.1"}, "notes": ["A carrier's mass is the harmonic mean over directions.", "The distance to the next band is the least at one k-point, among the states within 0.1 eV of the edge.", "The moments are held in their order, which a real crystal may have lost at 300 K. Another order, even of nearly the same energy, can halve or double a heavy mass.", "Values are capped at 50 mₑ. A heavier mass is only rough, and the interpolation's noise can make it far too light.", "The remaining notes are on the crystal's structure and ground state.", "Without a U, the gap in r²SCAN+rVV10 of a compound with moments on an open d shell can be several times too narrow.", "r²SCAN+rVV10 can choose the wrong magnetic order, or give one to a crystal that really has none."], "caution": "Some of these results are doubtful; see the notes after them.", "structure": {"cell": {"a": 6.532, "b": 7.676, "c": 9.821, "beta": 102.19}, "sites": [["Cs", "2e", 0.231, 0.25, 0.4125], ["Rb", "2e", 0.6683, 0.25, 0.9528], ["Cu", "2e", 0.1197, 0.25, 0.7895], ["Br", "2e", 0.1951, 0.25, 0.0385], ["Br", "2e", 0.7933, 0.25, 0.6288], ["Br", "4f", 0.271, 0.5171, 0.7392]], "relaxed_in": "r²SCAN+rVV10", "starting_structure": "a calculated one from the Alexandria database"}, "values": {"electron_mass_mₑ": 3.1, "electron_masses_by_direction_mₑ": {"along b": 1.6, "at 3° from [101]": 4.3, "at 22° from a": 7.9}, "electron_density_of_states_mass_mₑ": 2.3, "effective_density_of_conduction_states_at_300_K_per_cm3": 8.7e+19, "distance_to_the_next_conduction_band_of_its_spin_eV": 0.01, "hole_mass_mₑ": 1.3, "hole_masses_by_direction_mₑ": {"along b": 0.44, "along [101]": 12, "at 23° from [10−1]": "over 50"}, "hole_density_of_states_mass_mₑ": 3.1, "effective_density_of_valence_states_at_300_K_per_cm3": 1.4e+20, "distance_to_the_next_valence_band_of_its_spin_eV": 0.02}, "ground_state": {"method": "r²SCAN+rVV10", "program": "dft", "energy_above_hull_meV_per_atom": 21, "magnetic_order": "antiferromagnetic", "kind_of_order_is_decided_in_this_method": false}, "notes_on_the_results": {"notes": ["Holes: 0.44 mₑ along b, 11.5 along [101] and 370 at 23° from [10−1], with a harmonic mean of 1.27. Their density-of-states mass, with all bands and valleys, is 3.12 mₑ. At the edge's own wavevector, the next band of its spin lies 0.12 eV lower. Among the states within 0.1 eV of the edge, that vertical distance falls to about 0.02 eV.", "The gap of these bands, 0.17 eV, is well under HSE06's, 1.56, but HSE06 can overstate the gaps of such compounds, so either may be the nearer.", "The magnetic cell is twice as large as the crystal's primitive cell. That folds the bands, so the next band can be the same one, brought from another wavevector.", "The remaining notes are on the crystal's structure and ground state.", "The magnetic order is undecided, since the lowest states are too close to rank with confidence.", "The gap depends on the order: in r²SCAN+rVV10 and on the same k-points, another state, with a net moment of 1.0 μB per formula unit, has a gap that is 0.11 eV narrower."], "on_the_method": {"known_error": "We have no test on magnets or on bands as narrow as its electrons', whose masses depend strongly on the functional, and whose real carriers often hop as small polarons."}}, "run_times": {"this_property": ["r²SCAN+rVV10 single point with band energies, 8 runs (28 atoms, 40 k-points, spin-polarised): from 68 s (bands at 28 k-points) to 6.0 min (bands at 160 k-points) on 16 vCPUs (Intel Xeon), summing to 27 min.", "BoltzTraP2, band interpolation and Boltzmann transport (28 atoms, 14 bands, 389 irreducible k-points): 15 s on 4 vCPUs (AMD EPYC).", "Together these used 7.1 vCPU-hours."]}}